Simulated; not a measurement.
{"formula": "CaIrZnGe2", "space_group": "I-4m2", "property": "Bader charges", "method": {"name": "r²SCAN, with Bader's analysis of the density", "program": "our DFT code", "known_error": "In our tests on over 100 crystals, our DFT code's and VASP's mean charges of an element differed by 0.01 e in the median, and by about 0.3 e at most, in perchlorates, where our DFT code's match a calculation with all the electrons."}, "notes": ["A Bader charge is not an oxidation state: in a salt it's usually smaller, and in an alloy it also counts how the atoms share the space.", "Our own script averages the atoms' charges, and gives any maximum of the density on a bond between two like atoms of a non-metal or metalloid to those atoms.", "Electrons between the atoms, as in an electride, count as an atom's unless the density has a maximum there.", "The values leave out spin–orbit coupling."], "structure": {"cell": {"a": 4.11, "c": 10.756}, "sites": [["Ca", "2a", 0, 0, 0], ["Ir", "2c", 0, 0.5, 0.25], ["Zn", "2d", 0, 0.5, 0.75], ["Ge", "4e", 0, 0, 0.3816]], "relaxed_in": "r²SCAN", "starting_structure": "a calculated one from the Alexandria database"}, "values": {"mean_charges_e": {"Ca": 1.41, "Ir": -1.07, "Zn": 0.33, "Ge": -0.33}, "mean_basin_volumes_Å3": {"Ca": 13.6, "Ir": 23.8, "Zn": 13.6, "Ge": 19.9}}, "ground_state": {"method": "r²SCAN", "program": "our DFT code", "energy_above_hull_meV_per_atom": 90, "magnetic_order": "none"}, "run_times": {"this_property": ["Our DFT code, r²SCAN single point with Bader charges (5 atoms, 972 k-points): 31 s on 4 vCPUs (Intel Xeon)."]}}